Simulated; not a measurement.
{"formula": "CaAgSi2", "space_group": "Pnma", "property": "relaxed structure and formation energy", "method": {"name": "r²SCAN", "program": "dft", "known_error": "On alloys and other crystals with few anions or none in our tests, it missed measured formation enthalpies by 0.05 eV per atom and volumes by 1.5% on average. Its competing phases and elements may have used any of our builds. Put on one zero, their energies agreed within 0.13 meV per atom in nine of ten, but about one magnetic run in fifty ended in another state."}, "notes": ["A learned potential took the relaxation's first steps, and DFT finished it. No distortion of lower symmetry was looked for, except any that an order of spins or orbitals brings, so the crystal may be unstable against one.", "The hull is built from a list of measured and predicted phases of these elements, in the same method. Most of those were relaxed by a learned potential and then loosely by DFT, which in a few left the potential's cell as it was.", "In our tests the cohesive energies of 22 transition metals missed by 0.4 eV per atom on average, and a compound carries its elements' errors in proportion.", "The states at the Fermi level are averaged over about 0.1 eV.", "A label such as Si1 counts that element's sites, in the structure's order.", "The formation energy is relative to fcc Ca, fcc Ag and diamond Si."], "structure": {"cell": {"a": 6.856, "b": 4.272, "c": 10.939}, "sites": [["Ca", "4c", 0.1403, 0.25, 0.1396], ["Ag", "4c", 0.1494, 0.25, 0.4396], ["Si", "4c", 0.0309, 0.25, 0.662], ["Si", "4c", 0.184, 0.25, 0.8522]], "relaxed_in": "r²SCAN", "before_relaxation": {"source": "a calculated one from the Alexandria database", "space_group": "Pnma", "cell": {"a": 6.861, "b": 4.308, "c": 10.965}, "sites": [["Ca", "4c", 0.1434, 0.25, 0.1418], ["Ag", "4c", 0.1513, 0.25, 0.4415], ["Si", "4c", 0.0278, 0.25, 0.6632], ["Si", "4c", 0.1802, 0.25, 0.8537]]}}, "values": {"formation_energy_eV_per_atom": -0.337, "energy_above_hull_meV_per_atom": 50, "cohesive_energy_eV_per_atom": 3.91, "band_gap_eV": 0.0, "states_at_fermi_level_per_eV_per_atom": 0.28, "unenhanced_sommerfeld_coefficient_mJ_per_K2_per_mol_of_atoms": 0.65, "density_g_per_cm3": 4.23, "volume_Å3_per_atom": 20.02, "magnetic_order": "none", "dimensions_of_bonding": 3, "is_polar": false, "nearest_neighbours_Å": {"Si–Si": 2.33, "Ag–Si": 2.57, "Ca–Si": 3.08}, "neighbours": {"Ca": "9 Si at 3.08 to 3.38 Å and 5 Ag at 3.28 to 3.60 Å", "Ag": "5 Si (1 at 2.57, 2 at 2.60 and 2 at 2.71 Å), 2 Ag at 3.24 Å and 5 Ca at 3.28 to 3.60 Å", "Si1": "2 Si at 2.33 and 2.38 Å, 3 Ag (1 at 2.57 and 2 at 2.71 Å) and 4 Ca (2 at 3.11 and 2 at 3.26 Å)", "Si2": "2 Si at 2.33 and 2.38 Å, 2 Ag at 2.60 Å and 5 Ca (2 at 3.08, 1 at 3.16 and 2 at 3.38 Å)"}, "lowest_mixture_of_other_formulas": [{"formula": "Ca2AgSi3", "space_group": "Fmmm", "share_of_atoms": 0.75, "formation_energy_eV_per_atom": -0.516, "structure_is_from": "the Materials Project"}, {"formula": "Ag", "share_of_atoms": 0.125}, {"formula": "Si", "share_of_atoms": 0.125}], "energy_above_that_mixture_meV_per_atom": 50}, "notes_on_the_results": {"notes": ["Another structure of this formula, one from Alexandria in space group Cmcm, lies 10 meV per atom below the crystal. That structure has a formation energy of −0.347 eV per atom and 19.7 Å³ per atom, and is listed with 8 atoms in its primitive cell. On its own mesh of k-points, that structure's gap is zero in r²SCAN.", "No moments survive from a start with parallel spins."]}, "run_times": {"relaxation_and_ground_state": ["The learned potential PET-MAD, first guess at the structure, which DFT may not use (16 atoms): 12 s on 4 vCPUs (AMD EPYC).", "r²SCAN single point, 2 runs (16 atoms): 11 s (96 k-points, light settings) and 20 s (36 k-points, spin-polarised) on 4 vCPUs.", "r²SCAN single point, 2 runs (16 atoms): 7 s (96 k-points, spin-polarised, light settings) and 10 s (288 k-points) on 16 vCPUs (AMD EPYC).", "r²SCAN relaxation (16 atoms, 126 k-points, 6 steps): 26 s on 16 vCPUs (Intel Xeon).", "r²SCAN single point with band energies (16 atoms, 144 k-points, bands at 147 k-points): 16 s on 16 vCPUs (Intel Xeon).", "Together these used 19 vCPU-minutes."]}}